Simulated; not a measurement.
{"formula": "CsAgCu2S2", "space_group": "C2/m", "property": "spin–orbit splittings at the band edges", "method": {"name": "r²SCAN with spin–orbit coupling", "program": "dft", "known_error": "In our tests on 11 semiconductors with no atom heavier than tellurium, r²SCAN's split-off energies were typically 5% under the measured ones (in Carrier and Wei, arXiv:cond-mat/0403409), while its gaps are usually too narrow, and its spin splittings have had only one test against measurement (Sakano et al., arXiv:1205.3005)."}, "notes": ["The bands, and so the gap, were made self-consistent with spin–orbit coupling, with no atom moved.", "The crystal has an inversion, which with time reversal keeps every level twofold, so no band's spins are split.", "Coordinates of k are in the reciprocal axes of the conventional cell.", "The remaining notes are on the crystal's structure and ground state.", "r²SCAN+rVV10 puts Cu's and Ag's filled d levels too high, so such a compound's gap is typically 0.6 to 1.1 eV too narrow, and can close."], "structure": {"cell": {"a": 9.736, "b": 5.307, "c": 6.346, "beta": 92.19}, "sites": [["Cs", "2a", 0, 0, 0], ["Ag", "2d", 0, 0.5, 0.5], ["Cu", "4f", 0.25, 0.25, 0.5], ["S", "4i", 0.3189, 0, 0.7485]], "relaxed_in": "r²SCAN+rVV10", "starting_structure": "a calculated one from the Open Quantum Materials Database"}, "values": {"r²SCAN_gap_without_the_coupling_eV": 1.84, "r²SCAN_gap_with_the_coupling_eV": 1.83, "valence_top_at": "zone-boundary point k = (0, 0, 0.5)", "conduction_bottom_at": "zone-boundary point k = (0.5, 0.5, 0)", "valence_spin_splitting_meV": 0, "valence_spin_splitting_coefficient_α_eV_Å": 0, "conduction_spin_splitting_meV": 0, "conduction_spin_splitting_coefficient_α_eV_Å": 0}, "ground_state": {"method": "r²SCAN+rVV10", "program": "dft", "energy_above_hull_meV_per_atom": 42, "magnetic_order": "none"}, "notes_on_the_results": {"notes": ["Without the coupling, neither edge is a threefold level that lies clear of the other bands, so no split-off energy is given."]}, "run_times": {"this_property": ["r²SCAN single point, 2 runs (6 atoms): 6 s (60 k-points) and 12 s (240 k-points) on 4 vCPUs (Intel Xeon).", "r²SCAN single point with band energies, 2 runs (6 atoms, 60 k-points): 16 s (bands at 22 k-points) and 20 s (bands at 113 k-points) on 4 vCPUs (Intel Xeon).", "r²SCAN+SOC single point with band energies (6 atoms, 60 k-points, with a search for the band edges over many further k-points): 18 s on 16 vCPUs (Intel Xeon).", "Together these used 8.4 vCPU-minutes."]}}